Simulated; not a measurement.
{"step": "SiF2CH3* → SiFCH3* + F*", "face": "CoSi₂(111)", "about": "Part of a network of reactions for the thermal atomic layer deposition of CoSi2 on itself. The slab was cut from the crystal at rev-vdW-DF2's lattice (a = 5.349 Å), and is 10.7 Å thick, with its lowest 50% of atoms held and Si outermost. In rev-vdW-DF2 it had the lowest surface energy of 18 endings of 9 low-index faces that aren't polar, each in its smallest cell, at chemical potentials midway between those of the film's equilibria with its two neighbouring solids. In rev-vdW-DF2's tests of this slab with Cl, CO and an adatom, a finer k-mesh than the energies' moved an energy of adsorption by up to 0.02 eV (1.6%), a wider cell (where the site was the same) by 0.01 eV (1.2%), and more held layers by 0.09 eV (7.5%), where the percentages are of those energies' mean size.", "method": "Plane-wave PAW DFT in our DFT code. rev-vdW-DF2 made the structures and vibrations, from starts that learned potentials proposed, and r²SCAN+rVV10, optB88-vdW and RPBE are single points on those structures. optB88-vdW is close kin to rev-vdW-DF2, so their agreement shows little, and RPBE has no dispersion, so it binds large fragments too weakly. A star marks what is adsorbed. Each fragment is alone in its cell on a clean face, where a film that grows is crowded and rough. Energies are electronic, with no zero-point energy unless they say so. The slab is Co36Si72, with its lowest 54 atoms held, in a cell of 1.12 nm² by 27.5 Å, with a dipole correction. Its k-mesh is 2×2 shifted for structures and 3×3 shifted for energies, which are extrapolated from a Gaussian smearing of 0.2 eV. Each energy had a search for lower electronic states. rev-vdW-DF2's also tested for a magnet, and the other methods have spin only where it found one. Wavenumbers are with the slab held still, so by the reduced mass the stretch of a bond to one of its atoms is too low, by up to about half where that atom is much the lighter. Reactants and products are each at their lowest found, and apart, from runs that aren't among those timed here. Atoms count as bonded within 1.22 times the sum of their covalent radii plus 0.1 Å, and hollows of different stacking aren't told apart.", "search": "The learned potential PET-MAD began 18 scans and 40 guesses with the bonds half made, and refined the lowest, which it also tried at 24 other places. Another learned potential climbed from 32 copies of the lowest tops. DFT tried 2 of the lowest paths, and a lower one may exist. Moves between sites and conformers are taken to be faster than the step. One calculator jumped between all these structures, which is the likely cause of any warning on its trajectory's energy.", "known_errors": ["Against 15 barriers of small molecules on Ru, Rh, Ir and NiAl, derived from measurements (three are those of functionals that match molecular beams, one of them RPBE), the mean absolute error was 0.41 eV (46% of the mean size) in rev-vdW-DF2, 0.50 (55%) in r²SCAN+rVV10, 0.35 (39%) in optB88-vdW and 0.16 (18%) in RPBE. On average rev-vdW-DF2 put the 7 from the gas 0.56 eV (77%) too low, the 5 splittings on the surface 0.29 eV (31%) too low and the 3 recombinations 0.28 eV (22%) too high. In rev-vdW-DF2, 29 differences between them of over 0.2 eV (0.87 on average) were 58% off, and 86% had the right sign. So rev-vdW-DF2 missed our pass mark (0.2 eV and 25%, with differences under 50% off and 85% right in sign). RPBE met it. Trends between faces are barely tested. No measured case had a halogen, a precursor or a large ligand, or was on Mo or a silicide.", "A random 162 steps were searched again on PET-MAD alone, about three times as hard and from another seed. In rev-vdW-DF2 its top was over 0.1 eV lower (about 14% of a typical barrier) in 24, and that much higher in 11. Only 10 of the lower ones were converged saddles that lead to the products, and those were at most 0.5 eV lower.", "As a test of the program alone, VASP made r²SCAN+rVV10 single points on the same structures for 1099 steps of smaller fragments without spin. Its barriers differed from our DFT code's by a mean 0.004 eV (0.6% of their mean size), and by at most 0.03."], "outcome": "The top is a saddle that was converged on DFT's forces, with a negative curvature along its mode. DFT relaxations from its two sides gave the structures before and after it. Those could stop at 0.05 eV/Å, so either may be a shelf and no true minimum.", "top_above_the_reactants_eV": {"rev-vdW-DF2": 0.46, "r²SCAN+rVV10": 0.46, "optB88-vdW": 0.5, "RPBE": 0.49, "range": "0.04 eV, 8% of their mean size (0.04 eV without RPBE)"}, "reaction_energy_eV": {"rev-vdW-DF2": 0.32, "r²SCAN+rVV10": 0.24, "optB88-vdW": 0.36, "RPBE": 0.3, "range": "0.12 eV, 39% of their mean size (0.12 eV without RPBE)", "signs": "agree"}, "rates": {"about": "By transition-state theory, at kT/h over the highest in free energy of the top and the two sides, with no tunnelling, diffusion or count of equivalent paths. Where two fragments meet, a constant is per site, and is to be multiplied by both coverages. The adsorbate's atoms vibrate harmonically on a rigid slab, with imaginary modes and those under 50 cm⁻¹ raised to that, which understates the entropy of what is loosely bound.", "°C": [200, 300, 400], "forward": {"rev-vdW-DF2_zero_point_change_to_the_top_eV": -0.02, "rev-vdW-DF2_prefactor_over_the_top_at_300_°C_per_s": "1.3e+12", "log10_rate_constant_per_s": {"rev-vdW-DF2": [7.4, 8.2, 8.8], "r²SCAN+rVV10": [7.4, 8.3, 8.9], "optB88-vdW": [7.0, 7.9, 8.6], "RPBE": [7.1, 8.0, 8.6], "range": [0.4, 0.4, 0.3], "range_without_RPBE": [0.4, 0.4, 0.3]}}, "backward": {"rev-vdW-DF2_zero_point_change_to_the_top_eV": 0.0, "rev-vdW-DF2_prefactor_over_the_top_at_300_°C_per_s": "1.7e+12", "log10_rate_constant_per_s": {"rev-vdW-DF2": [10.8, 11.0, 11.2], "r²SCAN+rVV10": [10.0, 10.4, 10.7], "optB88-vdW": [10.8, 11.0, 11.2], "RPBE": [10.2, 10.6, 10.8], "range": [0.8, 0.6, 0.5], "range_without_RPBE": [0.8, 0.6, 0.5]}}}, "in_rev-vdW-DF2": {"apart": {"SiF2CH3*": "Si to 1 Co", "SiFCH3*": "Si to 1 Co and 1 Si", "F*": "F to 1 Si"}, "along_the_path": {"before": {"eV_against_the_top_on_the_structures_mesh": -0.47, "parting_Si5–F7_Å": 1.63, "bonded": "Si to 1 Co"}, "top": {"eV_against_the_top_on_the_structures_mesh": 0.0, "parting_Si5–F7_Å": 2.39, "bonded": "Si to 1 Co and 2 Si; F to 1 Si"}, "after": {"eV_against_the_top_on_the_structures_mesh": -0.1, "parting_Si5–F7_Å": 3.08, "bonded": "Si to 1 Co and 1 Si; F to 1 Si"}}, "at_the_top": {"bonds_to_the_slab_Å": {"Si5–Co(s)": [2.2], "Si5–Si(s)": [2.61, 2.78], "F7–Si(s)": [1.7]}, "own_bonds_Å": {"C1–H2": 1.1, "C1–H3": 1.1, "C1–H4": 1.1, "C1–Si5": 1.86, "Si5–F6": 1.62}, "bader_charge_e": -0.48, "bader_charges_e": {"C1": -0.73, "H2": 0.04, "H3": 0.05, "H4": 0.03, "Si5": 1.87, "F6": -0.86, "F7": -0.87}, "work_function_eV": {"clean": 5.15, "with_it": 4.99}, "d_band_centre_of_the_bonded_atoms_when_clean_eV": -1.26, "largest_move_of_a_slab_atom_Å": 0.23, "wavenumbers_cm-1": "97i 65 86 103 163 169 193 208 229 328 509 693 748 766 830 1230 1382 1386 2945 3025 3036", "structure_Å": "C1 0.00 0.00 2.90; H2 -0.51 0.89 3.31; H3 0.24 -0.68 3.72; H4 0.93 0.32 2.40; Si5 -1.14 -0.88 1.71; F6 -2.28 -1.47 2.70; F7 0.54 -2.57 1.81; Co(s) -1.36 -1.21 -0.45; Si(s) 0.56 -2.39 0.12; Si(s) -1.43 1.08 0.01"}}, "run_times": ["a search for a fragment's poses with the learned potential PET-MAD (115 atoms): 861 s on 16 vCPUs (Intel Xeon).", "a search for a step's saddles with the learned potential PET-MAD (115 atoms): 2,377 s on 16 vCPUs (AMD EPYC).", "rev-vdW-DF2 search for a saddle and its ends in our DFT code, with the learned potential PET-MAD choosing the steps (115 atoms): 1,826 s on 16 vCPUs (Intel Xeon).", "rev-vdW-DF2 relaxation of a slab in our DFT code (108 atoms): 32 s on 16 vCPUs (AMD EPYC).", "rev-vdW-DF2 single point on a slab in our DFT code, with a search for lower electronic states, 3 runs (108 to 115 atoms): 19 to 273 s each on 16 vCPUs (AMD EPYC).", "r²SCAN+rVV10 single point on a slab in our DFT code, with a search for lower electronic states, 2 runs (108 to 115 atoms): 115 to 259 s each on 16 vCPUs (AMD EPYC, Intel Xeon).", "optB88-vdW single point on a slab in our DFT code, with a search for lower electronic states, 2 runs (108 to 115 atoms): 45 to 58 s each on 16 vCPUs (AMD EPYC).", "RPBE single point on a slab in our DFT code, with a search for lower electronic states, 2 runs (108 to 115 atoms): 34 to 55 s each on 16 vCPUs (AMD EPYC).", "searches for saddles and their ends with a learned potential, and not DFT (115 atoms): 23 s on one shared H100.", "rev-vdW-DF2 force constants of an adsorbate by finite differences in our DFT code, 2 runs (115 atoms): 257 to 529 s each on 16 vCPUs (AMD EPYC, Intel Xeon)."]}